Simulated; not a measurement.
{"formula": "BaTeS2", "space_group": "Imm2", "property": "Seebeck coefficient against doping and temperature", "of": {"carriers": "holes"}, "method": {"name": "Boltzmann equation at a constant relaxation time, on r²SCAN's bands with spin–orbit coupling and without rVV10", "program": "The DFT code and BoltzTraP2 26.3.1", "known_error": "In our only tests with gaps over 1 eV in r²SCAN, on three oxides and TiCoSb, whose gaps reach 2.2 eV, it fell short of all 14 measured coefficients, typically by a third."}, "notes": ["BoltzTraP2 interpolated the bands from 283 k-points that symmetry leaves distinct, and misses further points near the edges by about 1 meV.", "Each mass is that of one parabolic band with as many holes and the same conductivity or Seebeck coefficient. Those are of the holes alone, and count the undoped crystal's own among them.", "The values without an axis are for grains of all orientations side by side.", "While one sign of carrier conducts, the coefficient depends on how the relaxation time changes with energy, and not on its length. The second set of values has scattering in proportion to the density of states, which in doped crystals missed measurements by more, nearly always falling short, and sometimes had the wrong sign.", "Doping only moves the Fermi level in the static crystal's bands, which is crude at 10²¹ per cm³. Phonon drag and polarons are left out, and whether the crystal can be so doped or so heated isn't calculated.", "The remaining notes are on the crystal's structure and ground state.", "Without spin–orbit coupling, a narrow gap in r²SCAN+rVV10 of a compound of Sb, Te, Hg or Tl can be too wide as well as too narrow."], "caution": "Some of these results are doubtful; see the notes after them.", "values": {"net_doping_per_cm3": [1e+18, 1e+19, 1e+20, 1e+21], "seebeck_coefficient_microvolt_per_K": {"300 K": [453, 259, 102, 37], "600 K": [559, 362, 184, 79], "900 K": [592, 438, 251, 117]}, "seebeck_coefficient_with_scattering_by_density_of_states_microvolt_per_K": {"300 K": [394, 202, 49, -17], "600 K": [484, 287, 106, -12], "900 K": [529, 348, 158, 14]}, "seebeck_coefficient_by_axis_microvolt_per_K": {"a": {"300 K": [453, 259, 102, 38], "600 K": [559, 362, 184, 76], "900 K": [611, 436, 249, 110]}, "b": {"300 K": [456, 263, 106, 34], "600 K": [564, 367, 187, 69], "900 K": [590, 437, 249, 104]}, "c": {"300 K": [440, 247, 87, 52], "600 K": [542, 346, 170, 136], "900 K": [499, 452, 276, 194]}}, "conductivity_over_relaxation_time_1e18_per_ohm_m_s": {"300 K": [0.042, 0.42, 3.6, 20], "600 K": [0.035, 0.34, 3.1, 18], "900 K": [0.028, 0.27, 2.5, 17]}, "conductivity_over_relaxation_time_by_axis_1e18_per_ohm_m_s": {"a": {"300 K": [0.07, 0.7, 6.1, 34], "600 K": [0.058, 0.57, 5.2, 31], "900 K": [0.047, 0.44, 4.1, 27]}, "b": {"300 K": [0.042, 0.41, 3.7, 22], "600 K": [0.035, 0.35, 3.2, 20], "900 K": [0.03, 0.28, 2.6, 17]}, "c": {"300 K": [0.015, 0.14, 1.1, 4.2], "600 K": [0.011, 0.1, 0.88, 4.9], "900 K": [0.0091, 0.08, 0.73, 5.7]}}, "undoped_seebeck_coefficient_microvolt_per_K": {"600 K": 269, "900 K": 110}, "undoped_seebeck_coefficient_with_scattering_by_density_of_states_microvolt_per_K": {"600 K": 661, "900 K": 404}, "undoped_seebeck_coefficient_by_axis_microvolt_per_K": {"a": {"600 K": 640, "900 K": 378}, "b": {"600 K": 196, "900 K": 104}, "c": {"600 K": -432, "900 K": -415}}, "undoped_conductivity_over_relaxation_time_1e18_per_ohm_m_s": {"600 K": 0.00015, "900 K": 0.009}, "undoped_conductivity_over_relaxation_time_by_axis_1e18_per_ohm_m_s": {"a": {"600 K": 0.0002, "900 K": 0.012}, "b": {"600 K": 0.00016, "900 K": 0.0095}, "c": {"600 K": 8.9e-05, "900 K": 0.0058}}, "undoped_carriers_of_each_sign_per_cm3": {"600 K": 2800000000000000.0, "900 K": 2e+17}, "fermi_level_below_the_valence_band_top_eV": {"300 K": [-0.07, -0.01, 0.09, 0.3], "600 K": [-0.21, -0.09, 0.05, 0.27], "900 K": [-0.38, -0.2, -0.01, 0.24]}, "conductivity_mass_in_electron_masses": {"300 K": [0.67, 0.68, 0.77, 1.4], "600 K": [0.82, 0.83, 0.91, 1.5], "900 K": [1.1, 1.1, 1.1, 1.7]}, "seebeck_mass_in_electron_masses": {"300 K": [0.73, 0.73, 0.79, 1.3], "600 K": [0.83, 0.84, 0.9, 1.4], "900 K": [1.0, 1.0, 1.1, 1.5]}, "highest_power_factor_over_relaxation_time_1e10_W_per_m_K2_s": {"300 K": 3.9, "600 K": 12, "900 K": 23}, "doping_at_that_power_factor_per_cm3": {"300 K": 6e+19, "600 K": 1e+21, "900 K": 1e+21}, "seebeck_coefficient_at_that_power_factor_microvolt_per_K": {"300 K": 133, "600 K": 79, "900 K": 117}, "with_a_coefficient_of_at_least_100_microvolt_per_K": {"highest_power_factor_over_relaxation_time_1e10_W_per_m_K2_s": {"600 K": 11}, "doping_at_that_power_factor_per_cm3": {"600 K": 4e+20}, "seebeck_coefficient_at_that_power_factor_microvolt_per_K": {"600 K": 112}}, "gap_of_these_bands_eV": 1.07}, "structure": {"cell": {"a": 5.018, "b": 8.851, "c": 5.477}, "sites": [["Ba", "2a", 0, 0, 0], ["Te", "2b", 0, 0.5, 0.0164], ["S", "4d", 0, 0.3016, 0.3168]], "relaxed_in": "r²SCAN+rVV10", "starting_structure": "a calculated one from the Alexandria database"}, "ground_state": {"method": "r²SCAN+rVV10", "program": "dft", "energy_above_hull_meV_per_atom": 62, "magnetic_order": "none"}, "notes_on_the_results": {"notes": ["The undoped crystal's own electrons and holes change the coefficient by 10 μV/K or more up to 10¹⁸ per cm³ at 900 K, and the second set's often at heavier doping and lower temperature too. Those values hang on the gap, and on giving electrons and holes the same relaxation time. r²SCAN usually makes a gap too narrow. HSE06 gives these bands a gap of 1.64 eV.", "The bands have a gap of 1.07 eV, against a gap of 1.12 eV without spin–orbit coupling.", "Within 0.3 eV of their top, the valence bands have maxima at the zone-boundary point k = (0, 1, 0) (one valley). Here k is in the reciprocal axes of the conventional cell. Valleys with a barrier of under 15 meV between them count as one.", "The undoped values hang on the gap, and the coefficient above all on the assumption that electrons and holes have the same relaxation time. At 600 K they hold only for a perfect crystal, since a real one's defects can outnumber so few carriers. At 600 K the coefficient can be tens of μV/K off, since the sums count no state over 18 kT from the Fermi level. At 300 K the gap is too wide for the sums to give them.", "The highest power factor is sought among the dopings of 10¹⁷ to 10²¹ per cm³ that give the coefficient the carriers' own sign, and leave the Fermi level within 0.5 eV of the gap. At 600 and 900 K it is still rising at one of those limits. At 600 K its coefficient is under 100 μV/K in size, so the carriers' own conduction of heat would leave a poor thermoelectric.", "The remaining notes are on the crystal's structure and ground state.", "The crystal's relaxation moved far from the starting structure.", "The crystal's relaxation began in space group Cm with 4 atoms in the primitive cell, and ended within 0.03 Å of the higher symmetry of space group Imm2."]}, "run_times": {"this_property": ["r²SCAN single point, 2 runs (4 atoms): 5 s (72 k-points) and 13 s (300 k-points) on 4 vCPUs (AMD EPYC).", "r²SCAN single point with band energies, 3 runs (4 atoms, 72 k-points): from 7 s (bands at 15 k-points) to 24 s (bands at 147 k-points) on 4 vCPUs (AMD EPYC), summing to 42 s.", "r²SCAN+SOC single point with band energies, 3 runs (4 atoms, 72 k-points): from 9 s (bands at 58 k-points) to 24 s (bands at 174 k-points) on 16 vCPUs (Intel Xeon), summing to 45 s.", "BoltzTraP2, band interpolation and Boltzmann transport (4 atoms, 6 bands, 283 irreducible k-points): 6 s on 4 vCPUs (AMD EPYC).", "BoltzTraP2, band interpolation and search for valleys (4 atoms, 6 bands, 283 irreducible k-points): 4 s on 4 vCPUs (AMD EPYC).", "Together these used 17 vCPU-minutes."]}}